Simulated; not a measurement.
{"material": "amorphous Mg₀.₉Ge₀.₁O₁.₁ on 4H-SiC", "family": "amorphous insulators on GaN and silicon carbide", "design": {"channel": "4H-SiC", "host": "Mg", "guest": "Ge", "share": 0.1, "nitrogen": 0}, "what": "one cell of amorphous Mg₀.₉Ge₀.₁O₁.₁", "formula": "Mg55Ge6O67", "method": "Quenched from the melt with the learned potential PET-MAD, which also gave the vibrations, and relaxed with its cell in r²SCAN (our DFT code). The gap with vibrations is from one snapshot, so its difference from the gap at rest is noisy. A gap is at Γ. It passes over one filled level for every 20 anions, and up to as many empty ones that are spread over fewer than ten atoms. The optical permittivity is from r²SCAN in VASP.", "check_against_measurements": {"summary": "Barriers for holes were compared with 18 photoemission values from three groups, mostly of simple oxides on GaN. A change of insulator within one group's values was 0.63 eV off, against 1.03 eV for predicting no change, but among the metal oxides alone it was hardly better than predicting no change. Barriers for electrons failed the same check (1.6 eV off, no better than no change), and oxynitrides, the interface's own dipole and the other properties are unchecked.", "properties": {"barrier for holes": {"bar": "missed, with an error in a change of 0.63 eV, where 0.5 was allowed and predicting no change gives 1.03", "least_change_taken_as_resolved": "0.65 eV"}}, "failed": {"barrier for electrons": "an error in a change of 1.63 eV, against a bar of 0.50 and 1.60 for predicting no change"}}, "known_limit": "Against 12 measured cases on GaN and SiC, ten of this method's conduction edges were within about 0.8 eV, as often high as low. MgO's was about 3 eV too low, and that of an oxide of Al and Ti 1.5 eV too high. So a change in the barrier for electrons between insulators was no better than predicting none.", "caveats": ["By our own rule, a cell is partly crystallised if its cations' strongest Bragg peak is over half a perfect crystal's. Glassy ones have 0.15 to 0.4 of it, and some lie between.", "The hybrid's gaps of these glasses can miss those of real films by about 2 eV either way. Silica's is 9.9 eV against a measured 8.9 (Afanas'ev and Stesmans, 2000), and MgO's barriers on GaN are 2.3 eV for holes and 0.1 for electrons, against a measured 1.2 and 2.8 (Supardan and colleagues, 2019)."], "quench_ps": 15.0, "partly_crystallised": false, "density_g_cm3": 3.354, "optical_permittivity_zz": 2.962, "gap_ev": {"r2scan": 3.64, "hse06": 4.63, "dielectric_dependent_pbe0": 6.223, "dielectric_dependent_pbe0_with_vibrations": 6.204}, "cations": {"Ge": {"anions_around": 4.5, "median_bond_angstrom": 1.796}, "Mg": {"anions_around": 4.891, "median_bond_angstrom": 2.049}}, "largest_force_left_ev_angstrom": 0.05, "structure_from_learned_potential": {"lattice_angstrom": [[11.208, 0.0, 0.0], [0.0, 11.208, 0.0], [0.0, 0.0, 11.208]], "sites_fractional": [["O", 0.7744, 0.1047, 0.3465], ["Mg", 0.6266, 0.5673, 0.9573], ["O", 0.5552, 0.1393, 0.2079], ["Mg", 0.3232, 0.9233, 0.6534], ["O", 0.2596, 0.737, 0.0456], ["O", 0.6407, 0.8295, 0.7943], ["O", 0.3902, 0.5674, 0.1887], ["O", 0.6748, 0.351, 0.3166], ["Mg", 0.6983, 0.5198, 0.3095], ["Mg", 0.058, 0.169, 0.8727], ["O", 0.0876, 0.5583, 0.3343], ["O", 0.0671, 0.0861, 0.2625], ["O", 0.6905, 0.0992, 0.8654], ["O", 0.0972, 0.976, 0.9794], ["Mg", 0.7698, 0.9594, 0.788], ["O", 0.7189, 0.7822, 0.1517], ["Mg", 0.1557, 0.0611, 0.4196], ["O", 0.9681, 0.4277, 0.5477], ["Mg", 0.4505, 0.7913, 0.4228], ["Mg", 0.365, 0.594, 0.0023], ["Ge", 0.3586, 0.2945, 0.9495], ["Mg", 0.9865, 0.897, 0.8797], ["Mg", 0.3018, 0.2524, 0.4171], ["Mg", 0.4763, 0.7452, 0.7995], ["Mg", 0.8148, 0.6213, 0.1133], ["Mg", 0.0662, 0.2533, 0.2898], ["O", 0.9208, 0.0701, 0.818], ["Mg", 0.2389, 0.7594, 0.8654], ["Mg", 0.1822, 0.78, 0.4646], ["Mg", 0.2315, 0.4813, 0.8055], ["O", 0.6375, 0.5619, 0.7381], ["O", 0.0585, 0.2409, 0.7105], ["O", 0.7901, 0.6344, 0.9345], ["O", 0.7141, 0.7206, 0.5704], ["Mg", 0.3337, 0.6388, 0.613], ["O", 0.3929, 0.3739, 0.3461], ["O", 0.856, 0.0187, 0.1405], ["Mg", 0.7085, 0.7777, 0.3711], ["O", 0.5825, 0.6472, 0.3533], ["Mg", 0.8053, 0.3545, 0.4559], ["Mg", 0.7714, 0.2327, 0.2322], ["O", 0.2697, 0.9318, 0.4736], ["O", 0.8691, 0.8525, 0.3608], ["O", 0.8239, 0.886, 0.9492], ["Mg", 0.1069, 0.3725, 0.0135], ["Mg", 0.6507, 0.8211, 0.976], ["Mg", 0.9638, 0.4049, 0.7278], ["Mg", 0.9952, 0.2382, 0.5484], ["O", 0.3293, 0.3295, 0.7945], ["Mg", 0.8932, 0.5871, 0.5329], ["O", 0.4165, 0.2982, 0.1045], ["O", 0.3157, 0.6679, 0.4261], ["O", 0.5518, 0.9548, 0.017], ["Mg", 0.8956, 0.8901, 0.5336], ["O", 0.9154, 0.3411, 0.2995], ["Mg", 0.2711, 0.0313, 0.9159], ["O", 0.0635, 0.4592, 0.8615], ["O", 0.5711, 0.1514, 0.468], ["Mg", 0.6105, 0.0301, 0.3264], ["Mg", 0.588, 0.3713, 0.0978], ["O", 0.4324, 0.1471, 0.932], ["Mg", 0.1231, 0.1001, 0.0984], ["Mg", 0.0386, 0.0366, 0.6798], ["Mg", 0.3092, 0.4132, 0.1846], ["O", 0.9652, 0.7689, 0.1235], ["O", 0.9771, 0.2302, 0.0145], ["Mg", 0.28, 0.6936, 0.2397], ["O", 0.5451, 0.4166, 0.9335], ["Ge", 0.9889, 0.4752, 0.2403], ["O", 0.1356, 0.2686, 0.4478], ["O", 0.2042, 0.0474, 0.7422], ["O", 0.2773, 0.4383, 0.9913], ["O", 0.3073, 0.1176, 0.3155], ["O", 0.418, 0.8164, 0.2391], ["O", 0.8649, 0.588, 0.2871], ["Mg", 0.8412, 0.1088, 0.9859], ["O", 0.1954, 0.7599, 0.657], ["O", 0.8141, 0.3554, 0.8195], ["O", 0.7274, 0.253, 0.0648], ["Mg", 0.5311, 0.2643, 0.335], ["Mg", 0.5982, 0.1243, 0.0298], ["Mg", 0.9162, 0.0157, 0.3125], ["O", 0.7363, 0.505, 0.4981], ["Ge", 0.8447, 0.8686, 0.1073], ["O", 0.5615, 0.2901, 0.6765], ["O", 0.5924, 0.8938, 0.4254], ["O", 0.0653, 0.7368, 0.8556], ["O", 0.002, 0.0463, 0.5092], ["Mg", 0.6418, 0.388, 0.7929], ["Mg", 0.853, 0.3554, 0.9919], ["Ge", 0.4999, 0.1653, 0.6061], ["O", 0.4498, 0.7803, 0.6193], ["Mg", 0.5369, 0.6757, 0.1804], ["O", 0.3412, 0.6239, 0.816], ["Ge", 0.0397, 0.7345, 0.6874], ["Mg", 0.4321, 0.5409, 0.3773], ["Mg", 0.2974, 0.9409, 0.2845], ["O", 0.7561, 0.9733, 0.6147], ["O", 0.6588, 0.5334, 0.1325], ["O", 0.2868, 0.9936, 0.1066], ["Mg", 0.6058, 0.876, 0.606], ["Mg", 0.2323, 0.216, 0.6997], ["Mg", 0.8, 0.1944, 0.7512], ["O", 0.4876, 0.0253, 0.6723], ["Mg", 0.9905, 0.7284, 0.3097], ["O", 0.2467, 0.4796, 0.6195], ["O", 0.357, 0.2268, 0.5769], ["Mg", 0.9661, 0.5978, 0.906], ["Mg", 0.7599, 0.6885, 0.765], ["O", 0.4835, 0.5285, 0.5539], ["Ge", 0.6277, 0.5848, 0.579], ["Mg", 0.4065, 0.3931, 0.6444], ["O", 0.8224, 0.2357, 0.5817], ["O", 0.0091, 0.7282, 0.5185], ["Mg", 0.3876, 0.1302, 0.1582], ["Mg", 0.5183, 0.008, 0.8486], ["O", 0.961, 0.8732, 0.7024], ["O", 0.1292, 0.3781, 0.19], ["Mg", 0.4053, 0.8612, 0.0575], ["Mg", 0.134, 0.846, 0.1022], ["Mg", 0.7427, 0.1057, 0.5111], ["O", 0.1533, 0.8137, 0.282], ["O", 0.3658, 0.8873, 0.8529], ["O", 0.5168, 0.7008, 0.9923], ["Mg", 0.1319, 0.4561, 0.4875], ["O", 0.9442, 0.4906, 0.0825], ["O", 0.9242, 0.6204, 0.7121], ["O", 0.2089, 0.2088, 0.9716]]}, "structure_after_r2scan": {"lattice_angstrom": [[11.202, -0.276, 0.093], [-0.276, 11.467, 0.09], [0.093, 0.09, 10.972]], "sites_fractional": [["O", 0.7711, 0.1138, 0.3466], ["Mg", 0.6202, 0.5626, 0.9488], ["O", 0.5394, 0.1227, 0.2063], ["Mg", 0.329, 0.9256, 0.653], ["O", 0.2536, 0.7358, 0.0485], ["O", 0.6435, 0.8226, 0.7887], ["O", 0.3799, 0.5713, 0.194], ["O", 0.6495, 0.3531, 0.2889], ["Mg", 0.6911, 0.5156, 0.312], ["Mg", 0.066, 0.1507, 0.887], ["O", 0.0919, 0.5737, 0.3197], ["O", 0.05, 0.0953, 0.2625], ["O", 0.6971, 0.099, 0.8643], ["O", 0.0921, 0.9774, 0.9886], ["Mg", 0.7718, 0.9589, 0.7896], ["O", 0.7137, 0.7759, 0.157], ["Mg", 0.148, 0.0374, 0.4005], ["O", 0.9713, 0.4467, 0.5515], ["Mg", 0.4562, 0.7831, 0.4219], ["Mg", 0.3538, 0.601, 0.0082], ["Ge", 0.3984, 0.3137, 0.948], ["Mg", 0.9843, 0.8904, 0.8876], ["Mg", 0.2828, 0.2487, 0.4142], ["Mg", 0.4726, 0.7532, 0.8015], ["Mg", 0.809, 0.6218, 0.1125], ["Mg", 0.0528, 0.261, 0.2819], ["O", 0.9253, 0.0629, 0.8227], ["Mg", 0.235, 0.7569, 0.8632], ["Mg", 0.1861, 0.7828, 0.4687], ["Mg", 0.2402, 0.4776, 0.8061], ["O", 0.6437, 0.5519, 0.7405], ["O", 0.0645, 0.2381, 0.7165], ["O", 0.7877, 0.6301, 0.9329], ["O", 0.7195, 0.713, 0.5672], ["Mg", 0.3323, 0.6398, 0.6182], ["O", 0.383, 0.375, 0.3557], ["O", 0.8365, 0.0119, 0.1376], ["Mg", 0.7082, 0.7765, 0.36], ["O", 0.58, 0.6437, 0.3551], ["Mg", 0.8325, 0.3667, 0.4752], ["Mg", 0.7685, 0.2478, 0.2409], ["O", 0.2749, 0.9354, 0.4729], ["O", 0.8685, 0.8578, 0.3573], ["O", 0.8197, 0.8741, 0.9477], ["Mg", 0.1225, 0.3556, 0.0068], ["Mg", 0.6473, 0.8175, 0.974], ["Mg", 0.9798, 0.4002, 0.7274], ["Mg", 0.0062, 0.2182, 0.5497], ["O", 0.3401, 0.3315, 0.7944], ["Mg", 0.8907, 0.5958, 0.5325], ["O", 0.4262, 0.3063, 0.1176], ["O", 0.3106, 0.6678, 0.4312], ["O", 0.5547, 0.9495, 0.0108], ["Mg", 0.8967, 0.894, 0.5327], ["O", 0.9084, 0.3537, 0.3018], ["Mg", 0.2728, 0.0289, 0.9196], ["O", 0.0713, 0.4614, 0.8656], ["O", 0.5643, 0.1502, 0.461], ["Mg", 0.6106, 0.03, 0.3263], ["Mg", 0.6003, 0.3702, 0.1107], ["O", 0.4436, 0.1556, 0.943], ["Mg", 0.1418, 0.0886, 0.1154], ["Mg", 0.0447, 0.0288, 0.6862], ["Mg", 0.3089, 0.4134, 0.1856], ["O", 0.9617, 0.7754, 0.1258], ["O", 0.9767, 0.2356, 0.0082], ["Mg", 0.2692, 0.6914, 0.2454], ["O", 0.5471, 0.3979, 0.9303], ["Ge", 0.9885, 0.4854, 0.2345], ["O", 0.1234, 0.2891, 0.4387], ["O", 0.2056, 0.0469, 0.7515], ["O", 0.2936, 0.4349, 0.9904], ["O", 0.2889, 0.1219, 0.2997], ["O", 0.4194, 0.8121, 0.2393], ["O", 0.8627, 0.5911, 0.2918], ["Mg", 0.8429, 0.1149, 0.9918], ["O", 0.1946, 0.7613, 0.6604], ["O", 0.8214, 0.3533, 0.8153], ["O", 0.7323, 0.2513, 0.067], ["Mg", 0.5097, 0.2567, 0.3204], ["Mg", 0.6054, 0.1167, 0.0373], ["Mg", 0.8993, 0.0203, 0.3041], ["O", 0.7316, 0.496, 0.4978], ["Ge", 0.8403, 0.8649, 0.1086], ["O", 0.5581, 0.2959, 0.6621], ["O", 0.5985, 0.8895, 0.4215], ["O", 0.0613, 0.7388, 0.8612], ["O", 0.0118, 0.044, 0.5148], ["Mg", 0.6516, 0.3787, 0.7829], ["Mg", 0.8619, 0.3561, 0.9894], ["Ge", 0.4921, 0.1694, 0.6003], ["O", 0.4489, 0.7852, 0.6192], ["Mg", 0.5352, 0.6717, 0.179], ["O", 0.3374, 0.6282, 0.8168], ["Ge", 0.0371, 0.738, 0.6896], ["Mg", 0.4231, 0.5415, 0.379], ["Mg", 0.3177, 0.9428, 0.2854], ["O", 0.7592, 0.9743, 0.6118], ["O", 0.6494, 0.5374, 0.1286], ["O", 0.2914, 0.9847, 0.1047], ["Mg", 0.6144, 0.867, 0.6031], ["Mg", 0.2372, 0.2135, 0.7144], ["Mg", 0.8201, 0.1919, 0.7563], ["O", 0.4831, 0.035, 0.6756], ["Mg", 0.9887, 0.736, 0.3128], ["O", 0.2471, 0.4781, 0.6199], ["O", 0.3479, 0.222, 0.5737], ["Mg", 0.9651, 0.592, 0.9057], ["Mg", 0.7623, 0.6888, 0.7652], ["O", 0.4804, 0.5362, 0.5582], ["Ge", 0.6298, 0.5786, 0.5797], ["Mg", 0.4028, 0.3915, 0.6298], ["O", 0.8348, 0.2319, 0.582], ["O", 0.0087, 0.7371, 0.5152], ["Mg", 0.382, 0.1365, 0.1351], ["Mg", 0.5215, 0.0186, 0.8491], ["O", 0.9601, 0.8706, 0.705], ["O", 0.1221, 0.3896, 0.1838], ["Mg", 0.4049, 0.859, 0.057], ["Mg", 0.1359, 0.846, 0.1039], ["Mg", 0.7352, 0.111, 0.5155], ["O", 0.1547, 0.8254, 0.2867], ["O", 0.3642, 0.8882, 0.8539], ["O", 0.5136, 0.6953, 0.9878], ["Mg", 0.1338, 0.4627, 0.4827], ["O", 0.9329, 0.4992, 0.0808], ["O", 0.9228, 0.6237, 0.7135], ["O", 0.2136, 0.1979, 0.986]]}, "run_times": ["r²SCAN and HSE06 on the channel's crystal in our DFT code (8 atoms): 8 s on 16 vCPUs (Intel Xeon).", "melt, quench and vibrations of the glass with PET-MAD, 6 runs (128 atoms): 1,660 to 3,538 s each on 4 vCPUs (AMD EPYC, Intel Xeon).", "r²SCAN relaxation of the glass in our DFT code, 6 runs (128 atoms): 88 to 801 s each on 16 vCPUs (AMD EPYC, Intel Xeon).", "levels of the glass in our DFT code, once with HSE06 and twice with dielectric-dependent PBE0, 6 runs (128 atoms): 299 to 597 s each on 16 vCPUs (AMD EPYC, Intel Xeon).", "melt and quench of the insulator on the channel with PET-MAD, 10 runs (300 atoms): 1,069 to 2,062 s each on 16 vCPUs (AMD EPYC).", "r²SCAN relaxation of the stack in our DFT code, 10 runs (396 atoms): 227 to 1,207 s each on 16 vCPUs (AMD EPYC, Intel Xeon)."]}